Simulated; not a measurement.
{"formula": "Ca2Cd3O5", "space_group": "C2/m", "property": "band gap", "method": {"name": "HSE06, without phonons or spin–orbit coupling, but for the values that name the coupling", "program": "dft", "known_error": "In our tests on 31 oxides and halides of Zn, Cd, Ga, In, Ge, Sn or Sb, HSE06's gap was nearly always narrower than the measured one, by 0.55 eV on average."}, "notes": ["HSE06's band edges were sought on its k-mesh, at points where the ground state's bands lie at or near their edges, and where its own levels pointed to a narrower gap. So a place that symmetry doesn't fix is usually taken from those bands, and is only rough.", "Coordinates of k are in the reciprocal axes of the conventional cell."], "structure": {"cell": {"a": 10.53, "b": 4.754, "c": 10.612, "beta": 90.05}, "sites": [["Ca", "4i", 0.0507, 0, 0.3499], ["Ca", "4i", 0.1503, 0, 0.0497], ["Cd", "4i", 0.2476, 0, 0.7487], ["Cd", "4i", 0.3492, 0, 0.4496], ["Cd", "4i", 0.4513, 0, 0.1507], ["O", "4i", 0.0491, 0, 0.8502], ["O", "4i", 0.1503, 0, 0.5501], ["O", "4i", 0.2522, 0, 0.2497], ["O", "4i", 0.3499, 0, 0.949], ["O", "4i", 0.4489, 0, 0.6492]], "relaxed_in": "r²SCAN", "starting_structure": "a calculated one from the Open Quantum Materials Database"}, "values": {"band_gap_eV": 2.31, "gap_type": "indirect", "valence_top_at": "near k = (0, 0.56, 0.5)", "conduction_bottom_at": "Γ", "least_direct_gap_eV": 2.75, "least_direct_gap_at": "Γ", "band_gap_with_spin_orbit_eV": 2.31}, "ground_state": {"method": "r²SCAN", "program": "dft", "energy_above_hull_meV_per_atom": 0, "band_gap_eV": 1.51, "magnetic_order": "none"}, "notes_on_the_results": {"notes": ["Spin–orbit coupling doesn't change the gap in r²SCAN on this structure, and so is taken not to change HSE06's."]}, "run_times": {"this_property": ["HSE06 single point with band energies (20 atoms, 50 k-points, bands at 5 k-points): 44 s on 16 vCPUs (Intel Xeon).", "r²SCAN+SOC single point with band energies (20 atoms, 50 k-points, with a search for the band edges over many further k-points): 42 s on 16 vCPUs (Intel Xeon).", "Together these used 23 vCPU-minutes.", "Of these, the runs added for a study of the band edges with spin–orbit coupling (methods run: r²SCAN+SOC) used 11 vCPU-minutes.", "A calculation may also rest on runs that weren't added for it."]}}